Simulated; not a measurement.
{"formula": "BaSrTi2N4", "space_group": "P4mm", "property": "dielectric response", "method": {"name": "r²SCAN perturbation theory, at 0 K", "program": "dft"}, "notes": ["In our tests on crystals that have gaps under 1.5 eV and no Pb or Bi, the electronic permittivity was up to 40% off.", "The indices and the reflectance, at normal incidence, hold well below the gap and above the vibrations, and the polarisability is by Clausius and Mossotti's relation. A single permittivity is a mean over directions, and the single index and the reflectance follow from the mean electronic permittivity. The principal indices are listed lowest first, and the birefringence is their spread.", "Tensors have x along a and y in the plane of a and b, and a Born tensor is that of the atom at its site's listed position, with a row for each direction of the field. An element's sites are numbered in the structure's order.", "The listed frequencies are harmonic, at Γ and transverse, with each degenerate set given once. Stability away from Γ wasn't calculated.", "The static permittivity is for a cell that keeps its shape, so it leaves out any part from a piezoelectric strain.", "The remaining notes are on the crystal's structure and ground state.", "The gap in r²SCAN is typically 20 to 30% too narrow, by our tests."], "caution": "Some of these results are doubtful; see the notes after them.", "values": {"static_permittivity": 28.5, "electronic_permittivity": 7.47, "ionic_permittivity": 21.0, "refractive_index": 2.73, "principal_refractive_indices": [2.587, 2.803, 2.803], "birefringence": 0.216, "reflectance_below_the_gap": 0.216, "electronic_polarisability_Å3_per_formula_unit": 19.9, "static_permittivity_tensor": [[31.8, 0, 0], [0, 31.8, 0], [0, 0, 21.8]], "electronic_permittivity_tensor": [[7.86, 0, 0], [0, 7.86, 0], [0, 0, 6.69]], "born_charges_e": [{"site": "Ba", "mean": 2.89, "tensor": [[2.76, 0, 0], [0, 2.76, 0], [0, 0, 3.14]]}, {"site": "Sr", "mean": 2.59, "tensor": [[2.47, 0, 0], [0, 2.47, 0], [0, 0, 2.83]]}, {"site": "Ti1", "mean": 4.39, "tensor": [[4.94, 0, 0], [0, 4.94, 0], [0, 0, 3.31]]}, {"site": "Ti2", "mean": 4.12, "tensor": [[4.78, 0, 0], [0, 4.78, 0], [0, 0, 2.81]]}, {"site": "N1", "mean": -3.04, "tensor": [[-2.09, 0, 0], [0, -2.09, 0], [0, 0, -4.93]]}, {"site": "N2", "mean": -3.1, "tensor": [[-2.62, 0, 0], [0, -2.62, 0], [0, 0, -4.07]]}, {"site": "N3", "mean": -3.93, "tensor": [[-5.23, 0, 0], [0, -5.0, 0], [0, 0, -1.54]]}], "infrared_active_frequencies_cm-1": [95, 124, 128, 140, 232, 298, 306, 357, 391, 534, 615, 698, 808], "permittivity_that_each_adds": [0.05, 6.62, 3.37, 0.75, 0.02, 0.09, 0.0, 0.01, 9.19, 0.04, 0.01, 0.88, 0.01], "other_optical_frequencies_cm-1": [315], "highest_polar_longitudinal_frequency_cm-1": 836}, "structure": {"cell": {"a": 3.935, "c": 7.887}, "sites": [["Ba", "1a", 0, 0, 0], ["Sr", "1b", 0.5, 0.5, 0.3329], ["Ti", "1a", 0, 0, 0.5777], ["Ti", "1b", 0.5, 0.5, 0.743], ["N", "1a", 0, 0, 0.3464], ["N", "1b", 0.5, 0.5, 0.973], ["N", "2c", 0.5, 0, 0.6579]], "relaxed_in": "r²SCAN", "starting_structure": "a calculated one from the Open Quantum Materials Database"}, "ground_state": {"method": "r²SCAN", "program": "dft", "energy_above_hull_meV_per_atom": 14, "magnetic_order": "none"}, "notes_on_the_results": {"notes": ["The k-mesh may be coarse for the vibrations. It wasn't refined further, since a small error in their forces would change the static permittivity by under 4%.", "The least direct gap is only 1.20 eV in r²SCAN, whose gaps are usually too narrow, so the electronic permittivity and the figures that grow with it may be too large. In our tests r²SCAN's ε∞ was 7% above measurement in GaAs, but 29% in Cu₂O, whose band edge has d states.", "Of the 21.0 that the ions add to the mean permittivity, 9.19 comes from the vibration at 391 cm⁻¹ (kinetic energy 65% N and 35% Ti), 6.62 from that at 124 cm⁻¹ (36% Ti, 24% N, 23% Sr and 17% Ba) and 3.37 from that at 128 cm⁻¹ (57% Sr, 23% N and 20% Ti). The polar vibrations' mean frequency, weighted by what each adds and taken over inverse squares, is 169 cm⁻¹.", "The lowest optical vibration's kinetic energy is 52% Sr and 43% Ba, and the highest one's 78% N and 22% Ti."], "on_the_method": {"known_error": "In our tests against measurements, in r²SCAN, electronic permittivities over 5, in transition metals' compounds, were typically 16% too high (12 crystals), and static ones from 20 to 40 were 16% off (20, mostly measured at room temperature)."}}, "run_times": {"this_property": ["r²SCAN DFPT Γ-point phonons, permittivity and Born charges with their ground state (8 atoms, 192 k-points, further k-points of its own for the field's response): 21 s on 16 vCPUs (AMD EPYC)."]}}